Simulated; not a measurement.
{"formula": "C20H17NO2", "space_group": "P1", "property": "Bader charges", "method": {"name": "r²SCAN+rVV10, with Bader's analysis of the density", "program": "our DFT code", "known_error": "In our tests on over 100 crystals, our DFT code's and VASP's mean charges of an element differed by 0.01 e in the median, and by about 0.3 e at most, in perchlorates, where our DFT code's match a calculation with all the electrons."}, "notes": ["Sites are numbered by element in the order of the structure's list, and are given only where an element's atoms differ by 0.05 e or more.", "A Bader charge is not an oxidation state: in a salt it's usually smaller, and in an alloy it also counts how the atoms share the space.", "Our own script averages the atoms' charges, and gives any maximum of the density on a bond between two like atoms of a non-metal or metalloid to those atoms.", "The remaining notes are on the crystal's structure and ground state.", "In a crystal of molecules, the gap in r²SCAN+rVV10 was typically 35 to 45% narrower than by G₀W₀ in our tests."], "values": {"mean_charges_e": {"C": 0.14, "H": 0.05, "O": -1.14, "N": -1.27}, "charges_of_unlike_sites_e": {"C1": -0.05, "C2": 1.19, "C3": -0.05, "C4": 0.42, "C5": -0.01, "C6": -0.01, "C7": 0.45, "C8": 0.01, "C9": -0.02, "C10": -0.02, "C11": 0.05, "C12": 0.01, "C13": 0.07, "C14": -0.03, "C15": 0.47, "C16": -0.05, "C17": -0.02, "C18": 0.41, "C19": 0.41, "C20": 0.06, "C21": 0.48, "C22": 0.05, "C23": -0.05, "C24": 0.01, "C25": -0.04, "C26": -0.02, "C27": 0.45, "C28": 0.02, "C29": 0.42, "C30": -0.02, "C31": -0.02, "C32": -0.01, "C33": -0.01, "C34": 1.19, "C35": 0.01, "C36": -0.05, "C37": -0.05, "C38": -0.07, "C39": 0.0, "C40": -0.06, "H1": 0.07, "H2": 0.03, "H3": 0.04, "H4": 0.02, "H5": 0.04, "H6": 0.05, "H7": 0.05, "H8": 0.03, "H9": 0.06, "H10": 0.08, "H11": 0.0, "H12": 0.05, "H13": 0.03, "H14": 0.04, "H15": 0.08, "H16": 0.04, "H17": 0.0, "H18": 0.03, "H19": 0.05, "H20": 0.03, "H21": 0.06, "H22": 0.03, "H23": 0.02, "H24": 0.03, "H25": 0.08, "H26": 0.06, "H27": 0.03, "H28": 0.06, "H29": 0.06, "H30": 0.05, "H31": 0.05, "H32": 0.06, "H33": 0.08, "H34": 0.03}, "mean_basin_volumes_Å3": {"C": 9.7, "H": 6.6, "O": 14.6, "N": 14.6}}, "structure": {"cell": {"a": 7.024, "b": 10.581, "c": 10.362, "alpha": 69.91, "beta": 79.85, "gamma": 80.49}, "sites": [["C", "1a", 0, 0, 0], ["C", "1a", -0.0179, 0.3352, 0.6175], ["C", "1a", 0.0006, 0.7984, 0.2002], ["C", "1a", 0.0678, 0.1211, 0.688], ["C", "1a", 0.0827, 0.9227, 0.9126], ["C", "1a", 0.0866, 0.7186, 0.12], ["C", "1a", 0.0949, 0.1665, 0.5434], ["C", "1a", 0.113, 0.9823, 0.7635], ["C", "1a", 0.1274, 0.78, 0.9743], ["C", "1a", 0.127, 0.5687, 0.1851], ["C", "1a", 0.167, 0.084, 0.4635], ["C", "1a", 0.1902, 0.895, 0.6829], ["C", "1a", 0.1869, 0.0993, 0.3125], ["C", "1a", 0.2079, 0.6988, 0.8887], ["C", "1a", 0.215, 0.95, 0.5372], ["C", "1a", 0.2384, 0.754, 0.7485], ["C", "1a", 0.2645, 0.2269, 0.2105], ["C", "1a", 0.316, 0.9672, 0.3131], ["C", "1a", 0.3595, 0.3698, 0.8231], ["C", "1a", 0.4158, 0.2226, 0.8208], ["C", "1a", 0.4643, 0.3847, 0.598], ["C", "1a", 0.4867, 0.2484, 0.6698], ["C", "1a", 0.4944, 0.5858, 0.3908], ["C", "1a", 0.519, 0.4428, 0.4541], ["C", "1a", 0.5511, 0.6433, 0.2532], ["C", "1a", 0.569, 0.1417, 0.914], ["C", "1a", 0.5682, 0.1672, 0.5898], ["C", "1a", 0.6038, 0.3567, 0.3737], ["C", "1a", 0.6239, 0.2156, 0.447], ["C", "1a", 0.6363, 0.5629, 0.1676], ["C", "1a", 0.6604, 0.7762, 0.9588], ["C", "1a", 0.6647, 0.4187, 0.2275], ["C", "1a", 0.693, 0.6255, 0.0238], ["C", "1a", 0.6786, 0.9989, 0.5147], ["C", "1a", 0.7319, 0.8539, 0.5307], ["C", "1a", 0.7528, 0.3416, 0.141], ["C", "1a", 0.7798, 0.5453, 0.9441], ["C", "1a", 0.8099, 0.404, 0.002], ["C", "1a", 0.9169, 0.4792, 0.6009], ["C", "1a", 0.9559, 0.9384, 0.1406], ["H", "1a", 0.0404, 0.5325, 0.5963], ["H", "1a", 0.0383, 0.516, 0.148], ["H", "1a", 0.0413, 0.0952, 0.2906], ["H", "1a", 0.0936, 0.5392, 0.2974], ["H", "1a", 0.1787, 0.3155, 0.2298], ["H", "1a", 0.2435, 0.5911, 0.9369], ["H", "1a", 0.208, 0.3895, 0.8649], ["H", "1a", 0.2793, 0.5321, 0.1608], ["H", "1a", 0.2818, 0.9203, 0.2428], ["H", "1a", 0.2975, 0.6908, 0.6846], ["H", "1a", 0.2527, 0.2337, 0.1046], ["H", "1a", 0.2861, 0.1694, 0.8496], ["H", "1a", 0.4164, 0.2295, 0.2189], ["H", "1a", 0.4701, 0.9836, 0.2921], ["H", "1a", 0.4293, 0.6484, 0.4543], ["H", "1a", 0.455, 0.3964, 0.8803], ["H", "1a", 0.5113, 0.1186, 0.0234], ["H", "1a", 0.505, 0.8123, -0.0408], ["H", "1a", 0.5309, 0.7523, 0.2068], ["H", "1a", 0.6214, 0.0464, 0.8942], ["H", "1a", 0.633, 0.7931, 0.6134], ["H", "1a", 0.693, 0.1986, 0.8929], ["H", "1a", 0.729, 0.8071, 0.8515], ["H", "1a", 0.721, 0.8283, 0.0139], ["H", "1a", 0.7746, 0.2326, 0.1851], ["H", "1a", 0.7234, 0.8367, 0.4343], ["H", "1a", 0.8274, 0.594, 0.835], ["H", "1a", 0.8806, 0.8209, 0.5569], ["H", "1a", 0.8502, 0.5278, 0.5059], ["H", "1a", 0.8777, 0.3433, 0.9368], ["H", "1a", 0.8851, 0.9986, 0.2056], ["H", "1a", 0.8104, 0.487, 0.6888], ["H", "1a", 0.9663, 0.108, 0.9545], ["H", "1a", 0.9683, 0.7507, 0.3113], ["O", "1a", 0.0399, 0.3026, 0.4983], ["O", "1a", 0.2823, 0.8725, 0.4535], ["O", "1a", 0.3848, 0.4612, 0.6803], ["O", "1a", 0.6041, 0.0296, 0.6332], ["N", "1a", -0.0048, 0.2337, 0.7304], ["N", "1a", 0.6929, 0.1031, 0.4036]], "relaxed_in": "r²SCAN+rVV10", "starting_structure": "a measured one from the Crystallography Open Database"}, "ground_state": {"method": "r²SCAN+rVV10", "program": "our DFT code", "energy_above_hull_meV_per_atom": 166, "magnetic_order": "none"}, "notes_on_the_results": {"notes": ["The remaining notes are on the crystal's structure and ground state.", "Its volume ends 7% smaller than in the measured structure from which it began. The calculation leaves out thermal and zero-point expansion."]}, "run_times": {"this_property": ["Our DFT code, r²SCAN+rVV10 single point with Bader charges (80 atoms, 60 k-points): 75 s on 16 vCPUs (Intel Xeon)."]}}